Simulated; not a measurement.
{"formula": "SrAg6Ga2", "space_group": "P4/mmm", "property": "electric field gradients and quadrupole couplings", "method": {"name": "r²SCAN", "program": "dft", "known_error": "In our tests on 74 crystals, 83 quadrupole couplings of various elements lay typically 10% from the measured ones, and within 25% four times in five, though small ones can be far off."}, "caution": "Some of these results are doubtful; see the notes after them.", "structure": {"cell": {"a": 4.455, "c": 8.959}, "sites": [["Sr", "1a", 0, 0, 0], ["Ag", "1b", 0, 0, 0.5], ["Ag", "1d", 0.5, 0.5, 0.5], ["Ag", "4i", 0, 0.5, 0.2995], ["Ga", "2h", 0.5, 0.5, 0.1437]], "relaxed_in": "r²SCAN", "starting_structure": "a calculated one from the Alexandria database"}, "values": {"sites": null}, "ground_state": {"method": "r²SCAN", "program": "dft", "energy_above_hull_meV_per_atom": 29, "magnetic_order": "none"}, "notes_on_the_results": {"notes": ["The gradients are for atoms at rest. Vzz is the tensor's principal value of largest size, in 10²¹ V/m², and η its asymmetry. C_Q is the size of eQVzz/h, for ⁶⁹Ga, which has spin 3/2 and Q = +171 mb (Stone, IAEA, INDC(NDS)-0833, 2021). A site's number counts its element's sites in the structure's order. None is given as a value, since a gradient at Ga didn't settle.", "The gradient at Ga didn't settle, since its Vzz of about +0.03 changes by 0.06 on a coarser mesh of k-points.", "Vzz at other sites: Sr +0.49, Ag1 +2.76, Ag2 +1.14, Ag3 +3.16.", "At another element's site that isn't called unsure, a coarser mesh of k-points may change the gradient by up to a quarter, or by 0.04 × 10²¹ V/m² where it is small."]}, "run_times": {"this_property": ["r²SCAN single point with electric field gradients (9 atoms, 2,250 k-points): 19 s on 16 vCPUs (AMD EPYC).", "r²SCAN single point with electric field gradients (9 atoms, 980 k-points): 31 s on 4 vCPUs (AMD EPYC).", "Together these used 7.1 vCPU-minutes."]}}